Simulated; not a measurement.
{"formula": "Bi6ZrO8(PO4)2", "space_group": "C2", "property": "second-order optical susceptibility", "method": {"name": "r²SCAN perturbation theory to third order, for the electrons at low frequency with the ions held", "program": "The DFT code, with our own scripts for the figures over directions", "known_error": "In our tests on 17 crystals with gaps over 1.5 eV in r²SCAN, a main entry was typically 15% from the one measured with infrared light and at worst 3 times it, in NaNO₂, and small entries were far rougher."}, "notes": ["The response has local fields but no excitons, and keeps r²SCAN's own gap, which is about 3.4 eV on its k-mesh, though a mesh can miss the band edges.", "d is half of χ⁽²⁾, in Voigt's notation with x along a, y along b and z normal to both. Symmetry, and Kleinman's at low frequency, gives the entries that aren't listed, and all change sign in the inverted crystal.", "A powder's d is Kurtz and Perry's root mean square over orientations, which ignores phase matching. The largest d is a size, without its sign.", "Miller's ratio is the powder's d over the cube of the mean linear susceptibility.", "Where a cation has a lone pair, as Pb, Bi and Sn can, r²SCAN can greatly overstate the polar distortion, as it did in PbTiO₃ and Sn₂P₂S₆.", "The tests that give the known error had no compound of Bi.", "The values leave out spin–orbit coupling.", "The remaining notes are on the crystal's structure and ground state.", "With spin–orbit coupling a gap in r²SCAN is usually too narrow, so it needn't be nearer the real one than the gap without."], "values": {"powder_d_pm_per_V": 1.06, "largest_d_with_pump_and_harmonic_polarised_alike_pm_per_V": 1.5, "light_polarised_for_that_d": "at θ = 89° from z and φ = 119° from x", "d_pm_per_V": {"d22": -1.45, "d16": -0.86, "d23": -0.55, "d14": 0.02}, "refractive_indices_for_light_polarised": {"at θ = 83° from z and φ = 180° from x": 2.091, "along b": 2.179, "at θ = 7° from z and φ = 0° from x": 2.214}, "miller_ratio_pm_per_V": 0.021}, "structure": {"cell": {"a": 15.544, "b": 5.476, "c": 11.421, "beta": 132.69}, "sites": [["Bi", "4c", 0.0088, 0, 0.35], ["Bi", "4c", 0.1649, 0.4969, 0.6778], ["Bi", "4c", 0.1795, 0.5591, 0.0169], ["Zr", "2a", 0, 0.9924, 0], ["P", "4c", 0.1341, 0.4889, 0.2798], ["O", "2b", 0, 0.2511, 0.5], ["O", "2b", 0, 0.7656, 0.5], ["O", "4c", 0.0508, 0.7039, 0.1678], ["O", "4c", 0.0708, 0.2521, 0.175], ["O", "4c", 0.1402, 0.474, 0.4174], ["O", "4c", 0.1463, 0.7383, 0.8187], ["O", "4c", 0.1473, 0.232, 0.8144], ["O", "4c", 0.153, 0.9319, 0.0577], ["O", "4c", 0.2501, 0.5139, 0.3198]], "relaxed_in": "r²SCAN", "starting_structure": "a guess, made by putting other elements into another crystal's structure, and relaxing or resizing it with learned potentials"}, "ground_state": {"method": "r²SCAN", "program": "dft", "energy_above_hull_meV_per_atom": 0, "magnetic_order": "none"}, "notes_on_the_results": {"notes": ["The remaining notes are on the crystal's structure and ground state.", "Without spin–orbit coupling, a wide gap in r²SCAN of an oxide of Bi is typically within about 10% of the measured edge of absorption."]}, "run_times": {"this_property": ["r²SCAN DFPT Raman tensors and χ⁽²⁾ with their ground state (25 atoms, 18 k-points, 75-point k-mesh for the density and further k-points of its own for the field's response): 4.2 min on 16 vCPUs (Intel Xeon)."]}}